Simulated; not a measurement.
{"formula": "Gd3InO6", "space_group": "Cmc2_1", "property": "effective masses", "method": {"name": "r²SCAN without spin–orbit coupling or phonons, as the bare bands' conductivity masses, averaged over each edge's carriers at 300 K", "program": "The DFT code and BoltzTraP2 26.3.1", "known_error": "We have no test on magnets, whose masses depend strongly on the functional."}, "notes": ["A carrier's mass is the harmonic mean over directions.", "The distance to the next band is the least at one k-point, among the states within 0.1 eV of the edge.", "Spin–orbit coupling on its heavy atoms can change the masses markedly.", "The moments are held in their order, which a real crystal may have lost at 300 K. Another order, even of nearly the same energy, can halve or double a heavy mass.", "Coordinates of k are in the reciprocal axes of the conventional cell.", "The remaining notes are on the crystal's structure and ground state.", "The gap in r²SCAN is typically 20 to 30% too narrow, by our tests.", "r²SCAN can choose the wrong magnetic order, or give one to a crystal that really has none."], "caution": "The crystal's structure or ground state is in some doubt; see the notes after the results.", "values": {"electron_mass_mₑ": 0.5, "electron_masses_by_direction_mₑ": {"along c": 0.43, "along b": 0.54, "along a": 0.56}, "electron_density_of_states_mass_mₑ": 0.49, "effective_density_of_conduction_states_at_300_K_per_cm3": 8.7e+18, "conduction_bottom_at": "Γ", "distance_to_the_next_conduction_band_of_its_spin_eV": 1.49, "hole_mass_mₑ": 2.8, "hole_masses_by_direction_mₑ": {"along a": 1.7, "along c": 3.2, "along b": 6.8}, "hole_density_of_states_mass_mₑ": 3.1, "effective_density_of_valence_states_at_300_K_per_cm3": 1.4e+20, "valence_top_at": "zone-boundary point k = (0, 1, 0)", "distance_to_the_next_valence_band_of_its_spin_eV": 0.03}, "structure": {"cell": {"a": 9.037, "b": 11.318, "c": 5.633}, "sites": [["Gd", "4a", 0, 0.1014, 0], ["Gd", "8b", 0.1957, 0.3939, 0.0521], ["In", "4a", 0, 0.3166, 0.5689], ["O", "4a", 0, 0.2807, 0.2169], ["O", "4a", 0, 0.4734, 0.7641], ["O", "8b", 0.1604, 0.0176, 0.2757], ["O", "8b", 0.1635, 0.2347, 0.7705]], "relaxed_in": "r²SCAN", "starting_structure": "a calculated one from the Alexandria database"}, "ground_state": {"method": "r²SCAN", "program": "dft", "energy_above_hull_meV_per_atom": 45, "magnetic_order": "antiferromagnetic", "kind_of_order_is_decided_in_this_method": false}, "notes_on_the_results": {"notes": ["The remaining notes are on the crystal's structure and ground state.", "Another structure of this formula, one from the Materials Project in space group R-3, lies 37 meV per atom below the crystal.", "The magnetic order is undecided, since the lowest states are too close to rank with confidence.", "The gap depends on the order: in r²SCAN and on the same k-points, another state, with a net moment of 7.0 μB per formula unit, has a gap that is 0.07 eV wider."]}, "run_times": {"this_property": ["r²SCAN single point with band energies, 5 runs (20 atoms, 128 k-points, spin-polarised): from 53 s (bands at 59 k-points) to 2.2 min (bands at 320 k-points) on 16 vCPUs (AMD EPYC), summing to 8.6 min.", "BoltzTraP2, band interpolation and Boltzmann transport (20 atoms, 14 bands, 567 irreducible k-points): 9 s on 4 vCPUs (AMD EPYC).", "Together these used 2.3 vCPU-hours."]}}